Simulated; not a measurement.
{"formula": "AgAu2Sn4", "space_group": "C2/m", "property": "Mössbauer parameters", "of": {"nucleus": "119Sn"}, "method": {"name": "r²SCAN", "program": "dft", "known_error": "In our tests its isomer shifts missed 27 measured ones by 0.12 mm/s on average, and its splittings were typically a quarter off, and too large for tin(II)."}, "notes": ["The parameters are for atoms at rest. Velocities are for the γ ray of 23.87 keV. The splitting has the sign of eQVzz, for the excited level's tabulated quadrupole moment Q of −132 mb (Stone, IAEA, INDC(NDS)-0833, 2021). A site's number counts its element's sites in the structure's order.", "The isomer shift is against CaSnO₃ or SnO₂, from the density at the nucleus by a straight line that is fitted to the measured shifts of 27 sites. How well it ranks similar crystals hasn't been tested.", "Spin–orbit coupling is left out, which can move the gradients at and beside Au and Sn. In our tests it moved some heavy elements' by next to nothing, and Bi's in Bi₂Se₃ by over half.", "The remaining notes are on the crystal's structure and ground state.", "r²SCAN puts grey tin, the reference for Sn, about 0.1 eV per atom too far below white tin, the metal (against the real difference in Mehl et al., arXiv:2010.07168). So a metal's formation energy can be about 0.1 eV too high for each Sn atom, as our fit to measured intermetallics also finds, with a wide scatter. That changes its energy above the hull only where elemental Sn is a competing phase."], "structure": {"cell": {"a": 12.999, "b": 4.355, "c": 7.04, "beta": 121.72}, "sites": [["Ag", "2a", 0, 0, 0], ["Au", "4i", 0.2584, 0, 0.2755], ["Sn", "4i", 0.1112, 0, 0.474], ["Sn", "4i", 0.3663, 0, 0.0273]], "relaxed_in": "r²SCAN", "starting_structure": "a calculated one from the Alexandria database"}, "values": {"sites": {"Sn1": {"isomer_shift_mm_per_s": 2.33, "quadrupole_splitting_mm_per_s": 0.19, "Vzz_1e21_V_per_m2": -2.22, "asymmetry": 0.56, "Vzz_axis": "at 52° to its shortest bond (to Au)"}, "Sn2": {"isomer_shift_mm_per_s": 2.49, "quadrupole_splitting_mm_per_s": -0.79, "Vzz_1e21_V_per_m2": 9.38, "asymmetry": 0.28, "Vzz_axis": "at 73° to its shortest bond (to Au)"}}, "mean_isomer_shift_mm_per_s": 2.41}, "ground_state": {"method": "r²SCAN", "program": "dft", "energy_above_hull_meV_per_atom": 42, "magnetic_order": "none"}, "notes_on_the_results": {"notes": ["By Löwdin's projections, Sn1's valence shell holds 1.66 s and 2.65 p electrons, of which the p orbital along the axis of Vzz holds 0.90 electrons, and the two across it 0.87 each on average; Sn2's valence shell holds 1.71 s and 2.57 p electrons, of which the p orbital along the axis of Vzz holds 0.77 electrons, and the two across it 0.90 each on average. These counts move charge from anions to cations, so they compare only between sites with like neighbours, and to about 0.03 electron. In our tests an imbalance of under 0.2 electron followed the gradient poorly. In a few test crystals an s electron was worth about +3.6 mm/s of shift, and a p electron −0.4."]}, "run_times": {"this_property": ["r²SCAN single point with electric field gradients, 2 runs (7 atoms): 21 s (1,215 k-points) and 28 s (2,304 k-points) on 16 vCPUs.", "r²SCAN single point (7 atoms, 576 k-points): 15 s on 16 vCPUs (AMD EPYC).", "Together these used 17 vCPU-minutes."]}}